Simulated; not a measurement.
{"reaction": "[Zr(OH)₄(H₂O)₂] + C₆H₁₅NO₃ ⇌ [Zr(C₆H₁₂NO₃)(OH)(H₂O)] + 4 H₂O", "what": "Exchange of hydroxide, oxide or water for C₆H₁₅NO₃, to give Zr(IV) with 1 × triethanolamine, at a net charge of 0", "ligand": {"name": "triethanolamine", "as_a_neutral_molecule": "C₆H₁₅NO₃", "SMILES_without_its_movable_protons,_and_with_its_donors_numbered": "[N:1](CC[O-:2])(CC[O-:3])CC[O-:4]"}, "about": "An equilibrium in water at 25 °C and infinite dilution, of the sort that decides what wet etches, cleans and polishes dissolve and keep in solution. A complex here has one central atom, and is given in its lowest form found, with whatever number of bound waters that has. Ions and ligands are crossed to fill series, so many of these species would really precipitate, polymerise or react further, or form too slowly to be seen, and none of that is considered.", "series": ["Exchange of hydroxide, oxide or water for C₆H₁₅NO₃, to give M(IV) with 1 × triethanolamine, at a net charge of 0", "Exchange of hydroxide, oxide or water for L, with a charge of 0, to give Zr(IV) with 1 × L, at a net charge of 0", "Exchange of hydroxide, oxide or water for C₆H₁₅NO₃, to give Zr(IV) with n × triethanolamine, at a net charge of 0", "Exchange of hydroxide, oxide or water for C₆H₁₅NO₃, to give Zr(IV) with 1 × triethanolamine, at a net charge of q"], "method": {"solvent": "There are two models of the water, both inside a continuum. The fuller one gives each solute 12 explicit outer waters, beyond any that are bound to its centre. The other has no outer waters. The continuum has no hydrogen bonds, and hydrates small or highly charged ions too weakly, so without outer waters a reaction that neutralises charge is often too favourable by many powers of ten.", "structures": "The learned potential OrbMol-v2, with a cheap continuum and corrections from DFT, searched the number of bound waters, the donors, the protons' places, the shape and the conformation. The lowest forms were then relaxed in B3LYP-D4 by PySCF, in C-PCM water with SMD's radii, with def2-SVP on H to F, def2-TZVP on heavier atoms (less the main groups' f functions), and diffuse functions on N, chalcogens and halogens. They were ranked by their free energy in ωB97M-V, the main method, less 8 kJ/mol for each bound water, which is our estimate of its gain from outer waters. The lowest was given outer waters, as were any close second and any likely form with one or two more bound waters, which may last only among outer ones. The lowest of those was then taken, by that method and the potential's vibrations, or by DFT's own where those were in doubt. It's used in every method. The model with no outer waters uses the form from which that cluster was begun, which needn't be its own lowest. Except under its clusters, a species is described below as it is with no outer waters.", "outer_waters": "The learned potential searched about 250 arrangements of the outer waters on that form, and B3LYP-D4 relaxed the whole of the likeliest cluster in which the solute keeps its protons and ligands. Its vibrations are from one-sided differences of DFT's forces, less the potential's estimate of their anharmonic error. A solute X has the chemical potential of X(H₂O)₁₂, less that of (H₂O)₁₂ at a twelfth of the liquid's concentration. One minimum so stands for the liquid's many arrangements. Bound waters may come off as it relaxes, which leaves more than 12 outer ones, and those further ones are subtracted at water's own chemical potential. The solute's conformation isn't searched again among the waters, so it may keep an inner hydrogen bond that they would really open. A free ligand, or an ion with only water's ligands, usually has the mean of two or three independent searches. Any CCSD(T) value with outer waters is ωB97M-V's, plus what CCSD(T) changes in the reaction without them, in which each proton is for this counted as H₃O⁺ less H₂O. There is none if a species has another form among the waters.", "free_energies": "All methods share the terms for nuclear motion: a rigid rotor with B3LYP-D4's unscaled harmonic vibrations, from differences of its forces, with Grimme's free-rotor entropy for modes under about 100 cm⁻¹. Small imaginary wavenumbers, which waters' nearly free turns often give, count as real. The terms include the spin's multiplicity and the symmetry number, which for a complex and its clusters is that of its donors on the nearest ideal polyhedron, halved if it's chiral and its ligand isn't. A linear complex has the whole molecule's, if that is larger. Other forms, conformers and orbital degeneracy aren't counted. Solutes are at 1 mol/L, and water is the pure liquid.", "stand_ins": "So it searched again, with a closed-shell element standing in for the centre, for the outer waters of [Zr(OH)₄(H₂O)₂], and for the outer waters of [Zr(C₆H₁₂NO₃)(OH)(H₂O)]. DFT relaxed both results with the real element, and the second was taken if it was clearly lower or a new form.", "energies": "Final energies are single points by PySCF, in the def2-TZVPD basis with density fitting, in SMD's continuum of water at 25 °C, with SMD18's radii for Br and I and at least 2 Å for each metal. Elements past Kr have def2's scalar-relativistic core potentials, and there is no other relativity, no spin–orbit coupling and no counterpoise correction. The second continuum is C-PCM, with 1.2 times the van der Waals radii (1.32 Å for H, and at least 2.4 Å for metals) and no surface tensions. The values in a vacuum are on the same structures. There most ions with two or more negative charges don't bind their last electrons, which only the basis holds in. CCSD(T) is a composite estimate of its basis limit in a vacuum, with ωB97M-V's solvation energy added: Hartree–Fock in quadruple zeta, MP2's correlation extrapolated from triple and quadruple zeta (both by PySCF), and Psi4's DLPNO-CCSD(T) less its local MP2 in triple zeta, with its normal cut-offs, but for a tight one on pairs and looser ones on triples. The bases are jun-cc-pV(n+d)Z for H, B to F and Al to Cl, cc-pwCVnZ for the d block, and aug-cc-pwCVnZ less its highest diffuse shell for the heavier p block, with core potentials from Cu on. The d block's outer cores and the heavier p block's d shells are correlated, and other cores are frozen. On 14 small reactions of ours, the local approximation was 0.014 eV (0.6% of their mean size) from canonical CCSD(T) on average, and at most 0.04 eV (3%), and bound every complex a little too weakly. ", "water": "With outer waters, a water molecule's chemical potential is the step from (H₂O)₁₂ to (H₂O)₁₃, by the means of about 16 searches of each. Without them, it's that of one molecule in the continuum, at 55.34 mol/L.", "properties": "Charges, spins and Wiberg's bond orders are of ωB97M-V's orbitals in SMD, in intrinsic atomic orbitals that are built on the free atoms' Hartree–Fock orbitals. The frontier levels are that calculation's too, where the lowest empty one is often a diffuse state, and the dipole is about the centre of mass.", "tests": "Of 464 species that were searched again with twice the starts, 13 came out over 14 kJ/mol lower with outer waters, which is 2.5 powers of ten in a constant, and 13 as much higher. The largest fall was 25 kJ/mol. Of 925 searches of outer waters on ions that had several, 1 ended over 25 kJ/mol above their middle one, or the lower of two. Such a stray is left out, but wouldn't be noticed in a complex with a ligand, which nearly always has only one. In 189 reactions with no outer waters, ωB97M-V/def2-QZVPPD was 2.9 kJ/mol from the main method on average (4.2% of their free energies' mean size). In 189 reactions with no outer waters, ωB97M-V by Psi4 was 0.9 kJ/mol from the main method on average (1.3% of their free energies' mean size).", "runs": "The runs below include those on rival forms, whose warnings needn't apply to the forms that are used."}, "results": [{"model": "with 12 outer waters", "equation": "[Zr(OH)₄(H₂O)₂] + C₆H₁₅NO₃ ⇌ [Zr(C₆H₁₂NO₃)(OH)(H₂O)] + 4 H₂O", "known_error": "We found too few measured constants of this sort to check it. As a rough guide, this is the check of our binding constants. Against 553 binding constants that were measured, or follow from measured constants, ωB97M-V's values with 12 outer waters were 2.5 powers of ten off on average (50% of their mean size), with a mean error of +1.8.", "scatter": "Independent searches of one solute's outer waters scatter by about 6 kJ/mol, which here is a standard deviation of about 1.3 in the value.", "log₁₀ K of exchange": {"ωB97M-V": 4.3, "PBE0-D3(BJ)": 7.0, "r²SCAN-D4": 4.7, "CCSD(T)": 6.5}, "agreement": "The 4 methods agree in sign, and span 2.7, or 63% of ωB97M-V's value. They share the structures and the model of the water, whose errors aren't in that spread."}, {"model": "with no outer waters", "equation": "[Zr(OH)₄(H₂O)₂] + C₆H₁₅NO₃ ⇌ [Zr(C₆H₁₂NO₃)(OH)(H₂O)] + 4 H₂O", "known_error": "We found too few measured constants of this sort to check it. As a rough guide, this is the check of our binding constants. Against 553 binding constants that were measured, or follow from measured constants, ωB97M-V's values with no outer waters were 9.3 powers of ten off on average (185% of their mean size), with a mean error of +9.3.", "log₁₀ K of exchange": {"ωB97M-V": 7.3, "PBE0-D3(BJ)": 8.8, "r²SCAN-D4": 7.2, "LC-ωPBE-D3(BJ)": 9.5, "CCSD(T)": 9.6}, "agreement": "The 5 methods agree in sign, and span 2.4, or 33% of ωB97M-V's value. They share the structures and the model of the water, whose errors aren't in that spread.", "in_another_continuum": {"ωB97M-V in C-PCM": 6.5}}], "free_energy's_parts_kJ_per_mol": {"ωB97M-V energy in a vacuum": 15.2, "ωB97M-V SMD solvation": -8.6, "B3LYP-D4 nuclear motion, with spin and symmetry": -48.6, "total with no outer waters": -42.0, "ωB97M-V change to the model with outer waters": 17.6, "total with 12 outer waters": -24.4}, "species": [{"species": "[Zr(OH)₄(H₂O)₂]", "spin": "singlet", "coordination_number": 6, "shape": "distorted octahedral", "opposite_each_other": ["H₂O and OH", "H₂O and OH", "OH and OH"], "bonds_to_the_centre": [{"donor": "OH", "B3LYP-D4_lengths_Å": [2.015, 2.015, 2.033, 2.061], "ωB97M-V_bond_orders": [0.83, 0.83, 0.79, 0.7]}, {"donor": "H₂O", "B3LYP-D4_lengths_Å": [2.362, 2.386], "ωB97M-V_bond_orders": [0.27, 0.25]}], "ωB97M-V_charges_e": {"Zr": 1.71, "H₂O, on average": 0.15, "OH, on average": -0.51}, "most_positive_proton": {"on": "O", "ωB97M-V_charge_e": 0.434, "B3LYP-D4_bond_length_Å": 0.97}, "ωB97M-V_levels_eV": {"highest filled": -10.62, "lowest empty": 0.563}, "ωB97M-V_dipole_D": 12.21, "ωB97M-V_SMD_solvation_energy_kJ_per_mol": -176.8, "CCSD_T1_diagnostic": 0.0161, "B3LYP-D4_zero_point_energy_kJ_per_mol": 250.1, "symmetry_number": 2, "searched": {"relaxations by the learned potential": 264, "constitutions ranked by DFT": 14, "forms that DFT began to relax": 6}, "other_forms": [{"form": "[Zr(OH)₄(H₂O)]", "spin": "singlet", "shape": "trigonal bipyramidal", "donors": {"OH": 4, "H₂O": 1}, "free_energy_above_it_with_no_outer_waters_kJ_per_mol": {"ωB97M-V": 7.4, "PBE0-D3(BJ)": 0.7, "r²SCAN-D4": 7.3, "LC-ωPBE-D3(BJ)": 3.1}}, {"form": "[Zr(OH)₄(H₂O)₃]", "spin": "singlet", "shape": "capped octahedral", "donors": {"H₂O": 3, "OH": 4}, "free_energy_above_it_with_no_outer_waters_kJ_per_mol": {"ωB97M-V": 27.1, "PBE0-D3(BJ)": 32.0, "r²SCAN-D4": 24.3, "LC-ωPBE-D3(BJ)": 34.2}}], "its_clusters_with_outer_waters": [{"hydrogen_bonds_given_to_the_outer_waters": 7, "hydrogen_bonds_taken_from_them": 5, "ωB97M-V_charge_on_them_e": 0.01, "B3LYP-D4_bonds_to_the_centre_Å": {"OH": [2.018, 2.043, 2.054, 2.1], "H₂O": [2.294, 2.315]}, "ωB97M-V_chemical_potential_less_that_with_no_outer_waters_kJ_per_mol": -18.4}, {"hydrogen_bonds_given_to_the_outer_waters": 7, "hydrogen_bonds_taken_from_them": 4, "ωB97M-V_charge_on_them_e": 0.1, "B3LYP-D4_bonds_to_the_centre_Å": {"OH": [2.018, 2.028, 2.04, 2.074], "H₂O": [2.307, 2.366]}, "ωB97M-V_chemical_potential_less_that_with_no_outer_waters_kJ_per_mol": -4.7}, {"hydrogen_bonds_given_to_the_outer_waters": 8, "hydrogen_bonds_taken_from_them": 7, "ωB97M-V_charge_on_them_e": -0.05, "B3LYP-D4_bonds_to_the_centre_Å": {"OH": [2.003, 2.031, 2.077, 2.115], "H₂O": [2.304, 2.339]}, "ωB97M-V_chemical_potential_less_that_with_no_outer_waters_kJ_per_mol": -9.5}]}, {"species": "C₆H₁₅NO₃", "spin": "singlet", "the_ligands'_movable_protons_are_on": {"alcohol O": 3}, "most_positive_proton": {"on": "O", "ωB97M-V_charge_e": 0.411, "B3LYP-D4_bond_length_Å": 0.968}, "ωB97M-V_most_negative_donor's_charge_e": -0.67, "ωB97M-V_levels_eV": {"highest filled": -8.46, "lowest empty": 1.077}, "ωB97M-V_dipole_D": 6.07, "ωB97M-V_SMD_solvation_energy_kJ_per_mol": -57.6, "CCSD_T1_diagnostic": 0.0104, "B3LYP-D4_zero_point_energy_kJ_per_mol": 579.6, "symmetry_number": 1, "searched": {"relaxations by the learned potential": 220, "constitutions ranked by DFT": 2, "forms that DFT began to relax": 4}, "its_clusters_with_outer_waters": [{"hydrogen_bonds_given_to_the_outer_waters": 1, "hydrogen_bonds_taken_from_them": 5, "ωB97M-V_charge_on_them_e": -0.24, "ωB97M-V_chemical_potential_less_that_with_no_outer_waters_kJ_per_mol": 10.8}, {"hydrogen_bonds_given_to_the_outer_waters": 1, "hydrogen_bonds_taken_from_them": 5, "ωB97M-V_charge_on_them_e": -0.21, "ωB97M-V_chemical_potential_less_that_with_no_outer_waters_kJ_per_mol": 9.1}, {"hydrogen_bonds_given_to_the_outer_waters": 1, "hydrogen_bonds_taken_from_them": 5, "ωB97M-V_charge_on_them_e": -0.22, "ωB97M-V_chemical_potential_less_that_with_no_outer_waters_kJ_per_mol": 4.8}]}, {"species": "[Zr(C₆H₁₂NO₃)(OH)(H₂O)]", "spin": "singlet", "coordination_number": 6, "shape": "distorted octahedral", "opposite_each_other": ["H₂O and alcohol O of C₆H₁₂NO₃", "OH and amine N of C₆H₁₂NO₃"], "bonds_to_the_centre": [{"donor": "alcohol O of C₆H₁₂NO₃", "B3LYP-D4_lengths_Å": [2.033, 2.034, 2.036], "ωB97M-V_bond_orders": [0.76, 0.76, 0.77]}, {"donor": "amine N of C₆H₁₂NO₃", "B3LYP-D4_lengths_Å": [2.571], "ωB97M-V_bond_orders": [0.22]}, {"donor": "OH", "B3LYP-D4_lengths_Å": [2.021], "ωB97M-V_bond_orders": [0.84]}, {"donor": "H₂O", "B3LYP-D4_lengths_Å": [2.385], "ωB97M-V_bond_orders": [0.26]}], "ωB97M-V_charges_e": {"Zr": 1.68, "C₆H₁₂NO₃": -1.36, "OH": -0.47, "H₂O": 0.15}, "most_positive_proton": {"on": "O", "ωB97M-V_charge_e": 0.433, "B3LYP-D4_bond_length_Å": 0.971}, "ωB97M-V_levels_eV": {"highest filled": -9.312, "lowest empty": 0.773}, "ωB97M-V_dipole_D": 10.77, "ωB97M-V_SMD_solvation_energy_kJ_per_mol": -119.8, "CCSD_T1_diagnostic": 0.0152, "B3LYP-D4_zero_point_energy_kJ_per_mol": 590.5, "symmetry_number": 1, "searched": {"relaxations by the learned potential": 264, "constitutions ranked by DFT": 32, "forms that DFT began to relax": 10}, "other_forms": [{"form": "[Zr(C₆H₁₃NO₃)(OH)₂]", "spin": "singlet", "shape": "octahedral", "donors": {"amine N of C₆H₁₃NO₃": 1, "alcohol O of C₆H₁₃NO₃": 2, "alcohol OH of C₆H₁₃NO₃": 1, "OH": 2}, "the_ligands'_movable_protons_are_on": {"alcohol O, bound to the centre": 1}, "free_energy_above_it_with_no_outer_waters_kJ_per_mol": {"ωB97M-V": -8.0, "PBE0-D3(BJ)": -6.8, "r²SCAN-D4": -7.1, "LC-ωPBE-D3(BJ)": -8.6}}, {"form": "[Zr(C₆H₁₂NO₃)(OH)]", "spin": "singlet", "shape": "trigonal bipyramidal", "donors": {"amine N of C₆H₁₂NO₃": 1, "alcohol O of C₆H₁₂NO₃": 3, "OH": 1}, "free_energy_above_it_with_no_outer_waters_kJ_per_mol": {"ωB97M-V": -3.7, "PBE0-D3(BJ)": -8.4, "r²SCAN-D4": -2.9, "LC-ωPBE-D3(BJ)": -8.9}}], "B3LYP-D4_harmonic_wavenumbers_cm⁻¹": "30 49 81 100 116 138 173 187 190 215 229 242 267 283 294 321 336 387 397 406 430 440 468 508 539 557 576 616 734 781 872 876 917 923 932 1034 1056 1063 1079 1084 1088 1161 1175 1183 1237 1254 1260 1268 1283 1316 1355 1364 1380 1382 1394 1400 1445 1452 1463 1472 1476 1499 1566 2990 3002 3007 3010 3015 3028 3039 3041 3052 3098 3107 3114 3753 3831 3843", "B3LYP-D4_atoms_Å": "Zr 0.000 0.000 0.000; N -1.518 2.009 0.522; C -0.689 2.946 1.318; C 0.814 2.745 1.072; O 1.122 1.365 1.012; C -2.631 1.432 1.306; C -2.088 0.366 2.262; O -1.192 -0.485 1.574; C -1.924 2.526 -0.799; C -0.766 2.426 -1.798; O -0.108 1.182 -1.652; H -0.891 2.751 2.380; H -0.977 3.992 1.114; H 1.126 3.241 0.136; H 1.373 3.230 1.893; H -3.195 2.205 1.861; H -3.321 0.953 0.597; H -1.568 0.841 3.116; H -2.934 -0.210 2.679; H -2.296 3.566 -0.736; H -2.750 1.894 -1.155; H -1.168 2.536 -2.821; H -0.048 3.252 -1.646; O 1.376 -1.441 -0.339; O -1.752 -1.139 -1.150; H -2.587 -1.214 -0.660; H 1.631 -2.213 0.186; H -1.987 -0.791 -2.025", "forms_compared_with_outer_waters": {"about": "Each is from its own search, and as DFT left it. Their free energies are by ωB97M-V and the learned potential's vibrations, and are unsure by about 10 kJ/mol. ", "forms": [{"form": "[Zr(C₆H₁₂NO₃)(OH)(H₂O)]", "spin": "singlet", "shape": "octahedral", "donors": {"amine N of C₆H₁₂NO₃": 1, "alcohol O of C₆H₁₂NO₃": 3, "OH": 1, "H₂O": 1}, "free_energy_kJ_per_mol": 0}, {"form": "[Zr(C₆H₁₃NO₃)(OH)₂]", "spin": "singlet", "shape": "octahedral", "donors": {"amine N of C₆H₁₃NO₃": 1, "alcohol O of C₆H₁₃NO₃": 2, "alcohol OH of C₆H₁₃NO₃": 1, "OH": 2}, "the_ligands'_movable_protons_are_on": {"alcohol O, bound to the centre": 1}, "free_energy_kJ_per_mol": 7}]}, "its_clusters_with_outer_waters": [{"hydrogen_bonds_given_to_the_outer_waters": 3, "hydrogen_bonds_taken_from_them": 7, "ωB97M-V_charge_on_them_e": -0.26, "B3LYP-D4_bonds_to_the_centre_Å": {"alcohol O of C₆H₁₂NO₃": [2.033, 2.061, 2.085], "amine N of C₆H₁₂NO₃": [2.568], "OH": [2.033], "H₂O": [2.275]}, "ωB97M-V_chemical_potential_less_that_with_no_outer_waters_kJ_per_mol": -21.2}], "the_first_cluster's_B3LYP-D4_atoms_Å": "Zr 0.000 0.000 0.000; N -1.190 1.981 1.120; C -0.249 2.515 2.135; C 1.212 2.227 1.780; O 1.351 0.887 1.316; C -2.399 1.390 1.735; C -2.052 0.043 2.369; O -1.251 -0.718 1.472; C -1.490 2.917 0.015; C -0.350 2.938 -1.009; O 0.120 1.616 -1.228; H -0.472 2.022 3.090; H -0.404 3.599 2.276; H 1.579 2.923 1.009; H 1.832 2.380 2.680; H -2.855 2.064 2.484; H -3.133 1.230 0.933; H -1.501 0.181 3.316; H -2.983 -0.501 2.604; H -1.694 3.937 0.390; H -2.400 2.550 -0.481; H -0.724 3.372 -1.953; H 0.482 3.575 -0.665; O 1.125 -1.593 -0.576; O -1.758 -0.535 -1.341; H -2.174 -1.400 -1.143; H 0.932 -2.483 -0.191; H -1.756 -0.383 -2.333; O -2.327 -2.832 0.131; H -2.060 -2.122 0.768; H -3.150 -3.209 0.476; O 1.417 -2.824 -3.079; H 1.269 -2.342 -2.231; H 2.398 -2.814 -3.192; O -1.688 -0.011 -3.922; H -2.270 -0.561 -4.468; H -0.761 -0.220 -4.228; O 0.025 -2.740 2.854; H 0.271 -3.356 2.140; H -0.466 -2.028 2.376; O 0.857 -0.547 -4.613; H 1.032 -1.404 -4.159; H 1.363 0.111 -4.071; O 2.012 -0.823 3.382; H 1.385 -1.569 3.259; H 1.769 -0.202 2.656; O 3.552 -0.680 -1.409; H 2.711 -1.086 -1.082; H 3.907 -0.217 -0.613; O 0.192 -4.069 0.310; H -0.742 -3.788 0.188; H 0.411 -4.610 -0.485; O 2.186 1.206 -2.963; H 2.746 0.585 -2.441; H 1.441 1.421 -2.348; O 4.174 -2.540 -3.281; H 4.138 -1.870 -2.555; H 4.688 -3.278 -2.921; O 4.032 0.676 0.919; H 4.377 0.128 1.640; H 3.051 0.716 1.077; O 0.904 -5.325 -2.051; H 1.067 -4.470 -2.522; H 0.164 -5.739 -2.521"}], "run_times": ["a search by a learned potential (OrbMol-v2, with a cheap continuum), with single points by B3LYP-D4 in C-PCM water in PySCF, 2 runs (3 to 21 atoms): 18 to 189 s each on 8 vCPUs (AMD EPYC).", "relaxation of the likeliest forms by B3LYP-D4 in C-PCM water, in PySCF, 3 runs (18 to 28 atoms): 254 to 1,460 s each on 8 vCPUs (AMD EPYC, Intel Xeon).", "a search by a learned potential (OrbMol-v2, with a cheap continuum), with single points and forces by B3LYP-D4 in C-PCM water in PySCF (21 atoms): 198 s on 8 vCPUs (Intel Xeon).", "relaxation of the likeliest forms by B3LYP-D4 in C-PCM water, in PySCF (3 atoms): 17 s on 4 vCPUs (AMD EPYC).", "vibrations by B3LYP-D4 in C-PCM water, in PySCF, 2 runs (3 to 12 atoms): 5 to 289 s each on 4 vCPUs (AMD EPYC).", "def2-TZVPD single points in PySCF, in four functionals in SMD water, and in ωB97M-V also in C-PCM and a vacuum, 9 runs (3 to 25 atoms): 11 to 856 s each on 4 vCPUs (AMD EPYC, Intel Xeon).", "vibrations by B3LYP-D4 in C-PCM water, in PySCF, 6 runs (15 to 28 atoms): 212 to 1,565 s each on 16 vCPUs (AMD EPYC, Intel Xeon).", "a search for forms with more bound waters by a learned potential (OrbMol-v2, with a cheap continuum), with single points by B3LYP-D4 in C-PCM water in PySCF, 2 runs (21 to 34 atoms): 81 to 140 s each on 8 vCPUs (Intel Xeon).", "a search of outer waters by a learned potential (OrbMol-v2, with a cheap continuum), 8 runs (51 to 64 atoms): 721 to 1,669 s each on 32 vCPUs (AMD EPYC, Intel Xeon).", "relaxation with outer waters by B3LYP-D4 in C-PCM water, in PySCF, 9 runs (51 to 61 atoms): 617 to 936 s each on 16 vCPUs (AMD EPYC, Intel Xeon).", "a search of outer waters by a learned potential (OrbMol-v2, with a cheap continuum), with a closed-shell stand-in for the centre, 5 runs (51 to 64 atoms): 748 to 2,217 s each on 32 vCPUs (AMD EPYC, Intel Xeon).", "vibrations with outer waters by B3LYP-D4 in C-PCM water, in PySCF, 18 runs (51 to 64 atoms): 1,407 to 4,386 s each on 32 vCPUs (AMD EPYC, Intel Xeon).", "def2-TZVPD single points in PySCF, in three functionals in SMD water, 3 runs (51 atoms): 867 to 1,027 s each on 16 vCPUs (AMD EPYC, Intel Xeon).", "a search by a learned potential (OrbMol-v2, with a cheap continuum), with single points by B3LYP-D4 in C-PCM water in PySCF (25 atoms): 174 s on 16 vCPUs (AMD EPYC).", "def2-TZVPD single points in PySCF, in three functionals in SMD water, 5 runs (61 to 64 atoms): 753 to 1,745 s each on 32 vCPUs (AMD EPYC, Intel Xeon).", "a search by a learned potential (OrbMol-v2, with a cheap continuum), with single points and forces by B3LYP-D4 in C-PCM water in PySCF (43 atoms): 1,308 s on 16 vCPUs (AMD EPYC).", "def2-TZVPD single points in PySCF, in four functionals in SMD water, and in ωB97M-V also in C-PCM and a vacuum, 3 runs (28 atoms): 618 to 692 s each on 8 vCPUs (AMD EPYC, Intel Xeon).", "relaxation with outer waters by B3LYP-D4 in C-PCM water, in PySCF, 4 runs (64 atoms): 1,694 to 2,580 s each on 32 vCPUs (AMD EPYC, Intel Xeon)."]}